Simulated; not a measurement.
{"formula": "VO(PO4)", "space_group": "C2/c", "property": "dielectric response", "method": {"name": "r²SCAN perturbation theory, at 0 K", "program": "dft", "known_error": "In our tests against measurements, in r²SCAN, electronic permittivities over 5, in transition metals' compounds, were typically 16% too high (12 crystals)."}, "notes": ["In our tests on crystals that have gaps under 1.5 eV and no Pb or Bi, the electronic permittivity was up to 40% off.", "The indices and the reflectance, at normal incidence, hold well below the gap and above the vibrations, and the polarisability is by Clausius and Mossotti's relation. A single permittivity is a mean over directions, and the single index and the reflectance follow from the mean electronic permittivity. The principal indices are listed lowest first, and the birefringence is their spread.", "Tensors have x along a and y in the plane of a and b, and a Born tensor is that of the atom at its site's listed position, with a row for each direction of the field. An element's sites are numbered in the structure's order.", "The listed frequencies are harmonic, at Γ and transverse, with each degenerate set given once, and a negative one is imaginary. Stability away from Γ wasn't calculated.", "The remaining notes are on the crystal's structure and ground state.", "The gap in r²SCAN is typically 20 to 30% too narrow, by our tests."], "caution": "Some of these results are doubtful; see the notes after them.", "values": {"static_permittivity": null, "electronic_permittivity": 6.96, "ionic_permittivity": null, "refractive_index": 2.64, "principal_refractive_indices": [2.313, 2.388, 3.135], "birefringence": 0.822, "reflectance_below_the_gap": 0.203, "electronic_polarisability_Å3_per_formula_unit": 12.5, "static_permittivity_tensor": null, "electronic_permittivity_tensor": [[6.64, 0, -1.72], [0, 5.35, 0], [-1.72, 0, 8.89]], "born_charges_e": [{"site": "V", "mean": 9.55, "tensor": [[9.21, 0.23, -3.69], [-2.46, 5.49, -0.48], [-3.63, -0.03, 13.95]]}, {"site": "P", "mean": 5.6, "tensor": [[6.08, 0, 1.16], [0, 6.02, 0], [1.06, 0, 4.71]]}, {"site": "O1", "mean": -4.36, "tensor": [[-3.44, 0, 4.44], [0, -0.59, 0], [4.41, 0, -9.05]]}, {"site": "O2", "mean": -2.57, "tensor": [[-1.7, 0.85, 0.56], [0.8, -3.6, -1.07], [0.56, -1.43, -2.4]]}, {"site": "O3", "mean": -2.83, "tensor": [[-4.22, -0.83, -1.52], [-1.45, -1.86, -0.74], [-1.48, -0.48, -2.41]]}], "infrared_active_frequencies_cm-1": [-588, 160, 170, 242, 242, 249, 272, 283, 372, 379, 412, 440, 481, 544, 577, 609, 610, 918, 952, 1001, 1047], "permittivity_that_each_adds": null, "other_optical_frequencies_cm-1": [81, 141, 180, 264, 308, 353, 357, 406, 407, 490, 537, 584, 603, 736, 952, 967, 1070, 1110], "highest_polar_longitudinal_frequency_cm-1": 1205}, "structure": {"cell": {"a": 7.15, "b": 7.192, "c": 6.976, "beta": 118.98}, "sites": [["V", "4a", 0, 0, 0], ["P", "4e", 0, 0.376, 0.25], ["O", "4e", 0, 0.9404, 0.25], ["O", "8f", -0.0004, 0.2517, 0.0697], ["O", "8f", 0.1964, 0.5009, 0.3483]], "relaxed_in": "r²SCAN", "starting_structure": "a calculated one from the Materials Project"}, "ground_state": {"method": "r²SCAN", "program": "dft", "energy_above_hull_meV_per_atom": 74, "magnetic_order": "none"}, "notes_on_the_results": {"notes": ["The static permittivity is too unsure to count as a result. A vibration at Γ is imaginary, at 588i cm⁻¹, so in r²SCAN the crystal would distort, unless zero-point motion or heat holds it. The ions' response holds only at a minimum. Moving the atoms along the vibration at 588i cm⁻¹ would lower the space group to Cc. From the electrons and the real vibrations alone, the static permittivity would be 23.3 along b, and from 24.3 to 37.8 in the plane of a and c, with a mean of 28.4. That leaves out a polar vibration that came out imaginary or at zero, so a real crystal's value may be far higher for a field along that vibration's dipole.", "The lowest optical vibration's kinetic energy is 51% V and 48% O, and the highest one's 72% O and 28% P.", "By site, the lowest vibration's kinetic energy is 51% V and 42% O1.", "The structure's symmetry forbids piezoelectricity.", "The remaining notes are on the crystal's structure and ground state.", "The crystal lies 74 meV per atom above another structure of this formula, a measured one (COD 1526138) in space group Pnma."]}, "run_times": {"this_property": ["r²SCAN DFPT Γ-point phonons, permittivity and Born charges with their ground state (14 atoms, 128 k-points, further k-points of its own for the field's response): 55 s on 16 vCPUs (Intel Xeon)."]}}